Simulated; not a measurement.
{"subject": "A step of wet etching: the B–N bond of B(OH)₂–NHB(NH₂)₂, attacked in water by F⁻, with 3 further water molecules", "context": "The cluster is a free molecule that stands for one site of boron nitride, with no lattice to hold it. The etchant is met in ammonium fluoride and buffered HF. Clusters and etchants are crossed systematically, so this needn't be a workable etch, and one step's rate isn't a film's etch rate.", "cluster_smiles": "NB(N)[NH:2][B:1](O)O", "etchant_smiles": "[F-:3]", "numbered_atoms": "1 is the centre, 2 leaves it, and 3 or an atom like it attacks. Protons on N, O, S and halogens are free to move, so the names are of the starting forms.", "total_charge": -1, "method": {"search": "A learned potential (OrbMol-v2), with a correction for the solvent that we fitted to DFT, searched at random for the complexes, intermediates and saddles, with protons passing directly or by way of the other molecules. It kept only paths on which the named etchant breaks the named bond, though a water may bind the centre too, and which leave the cluster's other bonds whole. So an attack by another of the molecules, on another bond or on a capping group may be faster. Most of that search ran on a quicker network that we taught to copy the potential, which then refined the lowest. All structures are closed shells, so no path by way of radicals, or of the solid's own electrons and holes, was searched.", "structures_and_vibrations": "B3LYP-D4 in PySCF, in a C-PCM continuum of water with SMD's radii (but at least 2 Å for metals), then converged the lowest candidates, followed each saddle downhill to both its ends by relaxations in short steps, and gave the vibrations, by differences of its forces. Its basis is def2-SVP on H to F, and def2-TZVP on heavier atoms without the main groups' f functions, with diffuse functions on N, chalcogens and halogens. Every structure, vibration and energy here is from DFT or beyond. ", "energies": "Final energies are single points by PySCF, in the def2-TZVPD basis with density fitting, in SMD's continuum of water at 25 °C, with SMD18's radii for Br and I and at least 2 Å for each metal. Elements past Kr have def2's scalar-relativistic core potentials, and there is no other relativity, no spin–orbit coupling and no counterpoise correction. The second continuum is C-PCM, with 1.2 times the van der Waals radii (1.32 Å for H, and at least 2.4 Å for metals) and no surface tensions. The values in a vacuum are on the same structures. There most ions with two or more negative charges don't bind their last electrons, which only the basis holds in. CCSD(T) is a composite estimate of its basis limit in a vacuum, with ωB97M-V's solvation energy added: Hartree–Fock in quadruple zeta, MP2's correlation extrapolated from triple and quadruple zeta (both by PySCF), and Psi4's DLPNO-CCSD(T) less its local MP2 in triple zeta, with its normal cut-offs, but for a tight one on pairs and looser ones on triples. The bases are jun-cc-pV(n+d)Z for H, B to F and Al to Cl, cc-pwCVnZ for the d block, and aug-cc-pwCVnZ less its highest diffuse shell for the heavier p block, with core potentials from Cu on. The d block's outer cores and the heavier p block's d shells are correlated, and other cores are frozen. On 14 small reactions of ours, the local approximation was 0.014 eV (0.6% of their mean size) from canonical CCSD(T) on average, and at most 0.04 eV (3%), and bound every complex a little too weakly.", "charges_and_bond_orders": "Charges, Wiberg's bond orders (both in intrinsic atomic orbitals) and frontier levels are ωB97M-V's in SMD. Atoms are numbered by their lines in that point's own structure, and angles are in degrees.", "free_energies": "A free energy adds to each method's energy the zero-point and thermal terms of a rigid rotor and harmonic oscillator, with Grimme's free-rotor entropy for soft modes, at 1 mol/L. Each state is the lowest arrangement that was found for it, with no symmetry number or entropy of conformers, so values are for one bond. Changes of conformer and of hydrogen bonds, the moves of protons away from an intermediate's centre or within the reactants' and products' complexes, and a metal's uptake of water are all taken to be fast.", "barriers_and_rates": "The barrier is the largest rise in free energy along the path, from the separate reactants, their complex, or any intermediate that is reached before that rise's top. B3LYP-D4, with estimated thermal terms, judges which minima off the path are so reached. But where such a minimum seemed deep enough to raise the barrier, and its way in lay within about 30 kJ/mol of that top, ωB97M-V at 25 °C settles it for all methods. Every method's barrier is along the path that is lowest by ωB97M-V, which needn't be its own lowest. Rates are Eyring's, with no tunnelling or recrossing. The continuum is that of pure water at 25 °C at every temperature, which is a rough stand-in for a hot or concentrated bath, and its own entropy is counted in the energy. Bringing molecules together costs a gas's entropy here, so a barrier from the separate reactants probably grows too fast with temperature, by roughly 15 kJ/mol in 100 K, and these rates give no reliable activation energy."}, "known_errors": "These calculations missed their check against measurements, in every method. On 31 measured rates of molecules in water, ωB97M-V's barriers are 13 kJ/mol (17%) off on average, which is over a hundredfold in rate. It orders 49 of 53 clearly different pairs of molecules' rates rightly, but its differences are about as far off as the measured ones are large. Against 19 etch rates of Si, Ge and their compounds, each taken as one site's barrier, it's 27 kJ/mol (30%) off, and orders only 16 of 21 clear pairs rightly, so it doesn't predict selectivities. Its 22 activation energies are 30 kJ/mol (51%) too low on average. No molecule tested an oxidation, fluoride's attack on Si, or any bond of Si or Ge but Si–O, and nothing tested HfO₂, ZrO₂, a low-k film or any III–V compound but AlN. In our own tests, three new searches in place of the one, with an earlier and less thorough way of following them up, moved 102 barriers by 4 kJ/mol (6%) on average, 13 of them by over 10, and by at most 26. Converging and vibrating the structures again in a triple-zeta basis on every atom moved 21 smaller cases' barriers by 1.2 kJ/mol (1.4%) on average, and by at most 4. The forces leave out the grid's response. Adding it, on a finer grid, moved 34 structures' free energies by 0.3 kJ/mol on average (0.4% of a typical barrier), and by at most 3.", "separate_reactants": {"about": "The zero of every level is the cluster alone at 1 mol/L, and the etchant together with its waters at 1 mol/L, each in the continuum.", "cluster": {"centre": "B5", "centre's_charge": 0.92, "centre's_neighbours": [{"atoms": "B5–N4", "group": "NH(B), which leaves", "length_ang": 1.423, "bond_order": 1.03, "charge": -0.88, "hydrogen_bonds_accepted": 0}, {"atoms": "B5–O6", "group": "OH", "length_ang": 1.383, "bond_order": 0.98, "charge": -0.74, "hydrogen_bonds_accepted": 0, "angle_from_the_leaving_atom": 121}, {"atoms": "B5–O7", "group": "OH", "length_ang": 1.385, "bond_order": 0.99, "charge": -0.75, "hydrogen_bonds_accepted": 0, "angle_from_the_leaving_atom": 123}], "highest_filled_eV": -9.137, "lowest_empty_eV": 0.571}, "etchant_with_its_waters": {"molecules": "F⁻ + 3 H₂O", "highest_filled_eV": -11.043, "imaginary_modes_counted_as_real_per_cm": ["44i"]}}, "mechanism": "associative: the centre takes a new group, and the bond breaks afterwards", "lowest_path_found": [{"point": "the reactants' complex", "molecules": "B₂H₇N₃O₂ + F⁻ + 3 H₂O", "free_energy_at_25_C_kJ_per_mol": {"ωB97M-V": 24.5, "PBE0-D3(BJ)": 21.2, "r²SCAN-D4": 16.3, "LC-ωPBE-D3(BJ)": 29.8, "CCSD(T)": 27.3, "ωB97M-V in C-PCM": 19.2}, "energy_without_thermal_terms_by_ωB97M-V_kJ_per_mol": -47.2, "centre": "B5", "centre's_charge": 0.87, "centre's_neighbours": [{"atoms": "B5–N4", "group": "NH(B), which leaves", "length_ang": 1.436, "bond_order": 1.01, "charge": -0.86, "hydrogen_bonds_accepted": 0}, {"atoms": "B5–O6", "group": "OH", "length_ang": 1.382, "bond_order": 1.01, "charge": -0.77, "hydrogen_bonds_accepted": 0, "angle_from_the_leaving_atom": 117}, {"atoms": "B5–O7", "group": "OH", "length_ang": 1.375, "bond_order": 1.01, "charge": -0.77, "hydrogen_bonds_accepted": 0, "angle_from_the_leaving_atom": 120}], "imaginary_modes_counted_as_real_per_cm": ["12i"]}, {"point": "saddle 1", "what": "Between the two ends of its descents, B5–F8 forms.", "unstable_mode_per_cm": "245i", "that_mode_mostly_changes": ["B5–F8"], "free_energy_at_25_C_kJ_per_mol": {"ωB97M-V": 68.1, "PBE0-D3(BJ)": 72.1, "r²SCAN-D4": 62.2, "LC-ωPBE-D3(BJ)": 77.6, "CCSD(T)": 76.2, "ωB97M-V in C-PCM": 70.9}, "energy_without_thermal_terms_by_ωB97M-V_kJ_per_mol": -14.5, "centre": "B5", "centre's_charge": 0.87, "centre's_neighbours": [{"atoms": "B5–N4", "group": "NH(B), which leaves", "length_ang": 1.457, "bond_order": 0.92, "charge": -0.86, "hydrogen_bonds_accepted": 0}, {"atoms": "B5–O6", "group": "OH", "length_ang": 1.412, "bond_order": 0.93, "charge": -0.77, "hydrogen_bonds_accepted": 0, "angle_from_the_leaving_atom": 115}, {"atoms": "B5–O7", "group": "OH", "length_ang": 1.41, "bond_order": 0.91, "charge": -0.77, "hydrogen_bonds_accepted": 0, "angle_from_the_leaving_atom": 117}, {"atoms": "B5–F8", "group": "F", "length_ang": 1.963, "bond_order": 0.27, "charge": -0.64, "hydrogen_bonds_accepted": 2, "angle_from_the_leaving_atom": 103}]}, {"point": "intermediate 1", "what": "an adduct", "molecules": "B₂H₇N₃O₂F⁻ + 3 H₂O", "free_energy_at_25_C_kJ_per_mol": {"ωB97M-V": 49.5, "PBE0-D3(BJ)": 50.6, "r²SCAN-D4": 46.0, "LC-ωPBE-D3(BJ)": 54.0, "CCSD(T)": 51.8, "ωB97M-V in C-PCM": 50.8}, "energy_without_thermal_terms_by_ωB97M-V_kJ_per_mol": -27.2, "centre": "B5", "centre's_charge": 0.9, "centre's_neighbours": [{"atoms": "B5–N4", "group": "NH(B), which leaves", "length_ang": 1.525, "bond_order": 0.78, "charge": -0.88, "hydrogen_bonds_accepted": 1}, {"atoms": "B5–O6", "group": "OH", "length_ang": 1.463, "bond_order": 0.8, "charge": -0.83, "hydrogen_bonds_accepted": 0, "angle_from_the_leaving_atom": 114}, {"atoms": "B5–O7", "group": "OH", "length_ang": 1.478, "bond_order": 0.78, "charge": -0.78, "hydrogen_bonds_accepted": 1, "angle_from_the_leaving_atom": 111}, {"atoms": "B5–F8", "group": "F", "length_ang": 1.475, "bond_order": 0.65, "charge": -0.56, "hydrogen_bonds_accepted": 0, "angle_from_the_leaving_atom": 107}]}, {"point": "saddle 2", "what": "Between the two ends of its descents, H16 moves from O11 to N4.", "unstable_mode_per_cm": "1062i", "that_mode_mostly_changes": ["O11–H16", "N4–H16"], "free_energy_at_25_C_kJ_per_mol": {"ωB97M-V": 70.3, "PBE0-D3(BJ)": 65.1, "r²SCAN-D4": 56.5, "LC-ωPBE-D3(BJ)": 71.2, "CCSD(T)": 75.1, "ωB97M-V in C-PCM": 68.8}, "energy_without_thermal_terms_by_ωB97M-V_kJ_per_mol": 4.0, "centre": "B5", "centre's_charge": 0.91, "centre's_neighbours": [{"atoms": "B5–N4", "group": "NH₂(B), which leaves", "length_ang": 1.569, "bond_order": 0.68, "charge": -0.82, "hydrogen_bonds_accepted": 0}, {"atoms": "B5–O6", "group": "OH", "length_ang": 1.457, "bond_order": 0.83, "charge": -0.82, "hydrogen_bonds_accepted": 0, "angle_from_the_leaving_atom": 109}, {"atoms": "B5–O7", "group": "OH", "length_ang": 1.448, "bond_order": 0.83, "charge": -0.83, "hydrogen_bonds_accepted": 0, "angle_from_the_leaving_atom": 113}, {"atoms": "B5–F8", "group": "F", "length_ang": 1.47, "bond_order": 0.66, "charge": -0.56, "hydrogen_bonds_accepted": 0, "angle_from_the_leaving_atom": 105}], "other_changing_bonds": [{"atoms": "N4–H16", "length_ang": 1.271, "bond_order": 0.43}, {"atoms": "O11–H16", "length_ang": 1.252, "bond_order": 0.4}]}, {"point": "intermediate 2", "what": "an adduct", "molecules": "B₂H₈N₃O₂F + OH⁻ + 2 H₂O", "free_energy_at_25_C_kJ_per_mol": {"ωB97M-V": 60.7, "PBE0-D3(BJ)": 58.4, "r²SCAN-D4": 50.3, "LC-ωPBE-D3(BJ)": 63.3, "CCSD(T)": 65.4, "ωB97M-V in C-PCM": 63.2}, "energy_without_thermal_terms_by_ωB97M-V_kJ_per_mol": -8.1, "centre": "B5", "centre's_charge": 0.93, "centre's_neighbours": [{"atoms": "B5–N4", "group": "NH₂(B), which leaves", "length_ang": 1.656, "bond_order": 0.55, "charge": -0.75, "hydrogen_bonds_accepted": 0}, {"atoms": "B5–O6", "group": "OH", "length_ang": 1.431, "bond_order": 0.88, "charge": -0.85, "hydrogen_bonds_accepted": 0, "angle_from_the_leaving_atom": 109}, {"atoms": "B5–O7", "group": "OH", "length_ang": 1.438, "bond_order": 0.85, "charge": -0.83, "hydrogen_bonds_accepted": 0, "angle_from_the_leaving_atom": 109}, {"atoms": "B5–F8", "group": "F", "length_ang": 1.438, "bond_order": 0.69, "charge": -0.53, "hydrogen_bonds_accepted": 0, "angle_from_the_leaving_atom": 104}], "imaginary_modes_counted_as_real_per_cm": ["6i"]}, {"point": "saddle 3", "what": "Between the two ends of its descents, H19 moves from O7 to O9.", "unstable_mode_per_cm": "903i", "that_mode_mostly_changes": ["O7–H19", "O9–H19"], "free_energy_at_25_C_kJ_per_mol": {"ωB97M-V": 69.0, "PBE0-D3(BJ)": 66.7, "r²SCAN-D4": 54.1, "LC-ωPBE-D3(BJ)": 70.0, "CCSD(T)": 76.4, "ωB97M-V in C-PCM": 75.9}, "energy_without_thermal_terms_by_ωB97M-V_kJ_per_mol": 4.5, "centre": "B5", "centre's_charge": 0.92, "centre's_neighbours": [{"atoms": "B5–N4", "group": "NH₂(B), which leaves", "length_ang": 1.676, "bond_order": 0.52, "charge": -0.74, "hydrogen_bonds_accepted": 0}, {"atoms": "B5–O6", "group": "OH", "length_ang": 1.453, "bond_order": 0.82, "charge": -0.82, "hydrogen_bonds_accepted": 0, "angle_from_the_leaving_atom": 108}, {"atoms": "B5–O7", "group": "O", "length_ang": 1.396, "bond_order": 0.97, "charge": -0.88, "hydrogen_bonds_accepted": 2, "angle_from_the_leaving_atom": 110}, {"atoms": "B5–F8", "group": "F", "length_ang": 1.456, "bond_order": 0.67, "charge": -0.55, "hydrogen_bonds_accepted": 0, "angle_from_the_leaving_atom": 101}], "other_changing_bonds": [{"atoms": "O7–H19", "length_ang": 1.223, "bond_order": 0.41}, {"atoms": "O9–H19", "length_ang": 1.205, "bond_order": 0.44}]}, {"point": "intermediate 3", "what": "an adduct", "molecules": "B₂H₇N₃O₂F⁻ + 3 H₂O", "free_energy_at_25_C_kJ_per_mol": {"ωB97M-V": 61.7, "PBE0-D3(BJ)": 61.1, "r²SCAN-D4": 51.6, "LC-ωPBE-D3(BJ)": 62.2, "CCSD(T)": 66.8, "ωB97M-V in C-PCM": 67.9}, "energy_without_thermal_terms_by_ωB97M-V_kJ_per_mol": -1.2, "centre": "B5", "centre's_charge": 0.89, "centre's_neighbours": [{"atoms": "B5–N4", "group": "NH₂(B), which leaves", "length_ang": 1.686, "bond_order": 0.52, "charge": -0.73, "hydrogen_bonds_accepted": 0}, {"atoms": "B5–O6", "group": "OH", "length_ang": 1.461, "bond_order": 0.81, "charge": -0.82, "hydrogen_bonds_accepted": 0, "angle_from_the_leaving_atom": 107}, {"atoms": "B5–O7", "group": "O", "length_ang": 1.386, "bond_order": 1.01, "charge": -0.89, "hydrogen_bonds_accepted": 3, "angle_from_the_leaving_atom": 110}, {"atoms": "B5–F8", "group": "F", "length_ang": 1.463, "bond_order": 0.66, "charge": -0.55, "hydrogen_bonds_accepted": 0, "angle_from_the_leaving_atom": 100}], "imaginary_modes_counted_as_real_per_cm": ["32i"]}, {"point": "saddle 4", "what": "Between the two ends of its descents, B5–N4 breaks.", "unstable_mode_per_cm": "273i", "that_mode_mostly_changes": ["N4–B5"], "free_energy_at_25_C_kJ_per_mol": {"ωB97M-V": 73.2, "PBE0-D3(BJ)": 72.5, "r²SCAN-D4": 60.8, "LC-ωPBE-D3(BJ)": 81.2, "CCSD(T)": 80.4, "ωB97M-V in C-PCM": 78.0}, "energy_without_thermal_terms_by_ωB97M-V_kJ_per_mol": 0.9, "centre": "B5", "centre's_charge": 0.9, "centre's_neighbours": [{"atoms": "B5–N4", "group": "NH₂(B), which leaves", "length_ang": 2.024, "bond_order": 0.28, "charge": -0.78, "hydrogen_bonds_accepted": 0}, {"atoms": "B5–O6", "group": "O", "length_ang": 1.35, "bond_order": 1.15, "charge": -0.92, "hydrogen_bonds_accepted": 2, "angle_from_the_leaving_atom": 105}, {"atoms": "B5–O7", "group": "OH", "length_ang": 1.421, "bond_order": 0.88, "charge": -0.81, "hydrogen_bonds_accepted": 0, "angle_from_the_leaving_atom": 102}, {"atoms": "B5–F8", "group": "F", "length_ang": 1.431, "bond_order": 0.7, "charge": -0.53, "hydrogen_bonds_accepted": 0, "angle_from_the_leaving_atom": 95}], "other_imaginary_modes_counted_as_real_per_cm": ["37i"]}, {"point": "the products' complex", "molecules": "BH₃O₃F⁻ + BH₆N₃ + 2 H₂O", "free_energy_at_25_C_kJ_per_mol": {"ωB97M-V": 8.6, "PBE0-D3(BJ)": 10.4, "r²SCAN-D4": 3.2, "LC-ωPBE-D3(BJ)": 14.3, "CCSD(T)": 12.9, "ωB97M-V in C-PCM": 9.6}, "energy_without_thermal_terms_by_ωB97M-V_kJ_per_mol": -72.5, "centre": "B5", "centre's_charge": 0.93, "centre's_neighbours": [{"atoms": "B5–N4", "group": "NH₂(B), which leaves", "length_ang": 4.67, "bond_order": 0, "charge": -0.84, "hydrogen_bonds_accepted": 1}, {"atoms": "B5–O6", "group": "OH", "length_ang": 1.453, "bond_order": 0.82, "charge": -0.83, "hydrogen_bonds_accepted": 0}, {"atoms": "B5–O7", "group": "OH", "length_ang": 1.463, "bond_order": 0.78, "charge": -0.8, "hydrogen_bonds_accepted": 1}, {"atoms": "B5–F8", "group": "F", "length_ang": 1.478, "bond_order": 0.64, "charge": -0.57, "hydrogen_bonds_accepted": 0}, {"atoms": "B5–O11", "group": "OH", "length_ang": 1.47, "bond_order": 0.77, "charge": -0.81, "hydrogen_bonds_accepted": 1}]}], "barrier": {"at_25_C_kJ_per_mol": {"ωB97M-V": 73.2, "PBE0-D3(BJ)": 72.5, "r²SCAN-D4": 62.2, "LC-ωPBE-D3(BJ)": 81.2, "CCSD(T)": 80.4, "ωB97M-V in C-PCM": 78.0}, "range_over_the_methods_kJ_per_mol": 19.0, "that_range_as_percent_of_ωB97M-V's_barrier": 26, "by_ωB97M-V_it_runs": "from the separate reactants to saddle 4", "its_parts_by_ωB97M-V_kJ_per_mol": {"energy_in_a_vacuum": -16.3, "the_continuum": 17.2, "zero_point_energy": 10.8, "thermal_enthalpy": -6.0, "minus_T_times_entropy": 67.4}, "the_same_rise_by_the_structures'_B3LYP-D4_kJ_per_mol": 82.6}, "rates": [{"celsius": 25, "barrier_by_ωB97M-V_kJ_per_mol": 73.2, "log10_of_the_rate_per_second_with_1_mol_per_L_of_etchant": {"ωB97M-V": 0.0, "PBE0-D3(BJ)": 0.1, "r²SCAN-D4": 1.9, "LC-ωPBE-D3(BJ)": -1.4, "CCSD(T)": -1.3, "ωB97M-V in C-PCM": -0.9}, "log10_of_the_dilute_rate_constant_from_the_separate_reactants_by_ωB97M-V_L_per_mol_s": 0.0}, {"celsius": 80, "barrier_by_ωB97M-V_kJ_per_mol": 85.4, "log10_of_the_rate_per_second_with_1_mol_per_L_of_etchant": {"ωB97M-V": 0.2, "PBE0-D3(BJ)": 0.3, "r²SCAN-D4": 1.8, "LC-ωPBE-D3(BJ)": -1.0, "CCSD(T)": -0.8, "ωB97M-V in C-PCM": -0.5}}], "another_path": {"mechanism": "associative: the centre takes a new group, and the bond breaks afterwards", "points": ["the reactants' complex", "saddle 1", "intermediate 1", {"point": "saddle 5", "what": "Between the two ends of its descents, H18 moves from O7 to O9 and H19 moves from O9 to N4.", "unstable_mode_per_cm": "665i", "that_mode_mostly_changes": ["O9–H19", "N4–H19"], "free_energy_at_25_C_kJ_per_mol": {"ωB97M-V": 82.3, "PBE0-D3(BJ)": 79.3, "r²SCAN-D4": 71.4, "LC-ωPBE-D3(BJ)": 82.1, "CCSD(T)": 84.6, "ωB97M-V in C-PCM": 85.0}, "energy_without_thermal_terms_by_ωB97M-V_kJ_per_mol": 29.6, "centre": "B5", "centre's_charge": 0.91, "centre's_neighbours": [{"atoms": "B5–N4", "group": "NH₂(B), which leaves", "length_ang": 1.582, "bond_order": 0.67, "charge": -0.81, "hydrogen_bonds_accepted": 0}, {"atoms": "B5–O6", "group": "OH", "length_ang": 1.443, "bond_order": 0.86, "charge": -0.81, "hydrogen_bonds_accepted": 0, "angle_from_the_leaving_atom": 114}, {"atoms": "B5–O7", "group": "OH", "length_ang": 1.462, "bond_order": 0.79, "charge": -0.75, "hydrogen_bonds_accepted": 2, "angle_from_the_leaving_atom": 108}, {"atoms": "B5–F8", "group": "F", "length_ang": 1.454, "bond_order": 0.67, "charge": -0.53, "hydrogen_bonds_accepted": 0, "angle_from_the_leaving_atom": 107}], "other_changing_bonds": [{"atoms": "N4–H19", "length_ang": 1.192, "bond_order": 0.51}, {"atoms": "O9–H19", "length_ang": 1.354, "bond_order": 0.32}]}, "intermediate 3", "saddle 4", "the products' complex"], "barrier_at_25_C_kJ_per_mol": {"ωB97M-V": 82.3, "PBE0-D3(BJ)": 79.3, "r²SCAN-D4": 71.4, "LC-ωPBE-D3(BJ)": 82.1, "CCSD(T)": 84.6, "ωB97M-V in C-PCM": 85.0}}, "net_reaction": {"about": "That bond's reaction with the neutral reagent, between separate molecules in the continuum with no explicit water, each at 1 mol/L but for water, which is pure. Against eight measured equilibria, ωB97M-V's net reactions are 28 kJ/mol (109%) too favourable for the four in which HF replaces a borate's OH, and 6 (47%) off on average for the rest. Against the NBS tables (Wagman et al., J. Phys. Chem. Ref. Data 11, Suppl. 2, 1982), ωB97M-V in SMD hydrates a lone HF 14 kJ/mol (43%) too weakly, and a water 4 kJ/mol (16%) too strongly, which by itself makes the side with HF too high.", "smiles": "F + NB(N)NB(O)O >> NB(N)N + OB(O)F", "free_energy_at_25_C_kJ_per_mol": {"ωB97M-V": -50.8, "PBE0-D3(BJ)": -48.5, "r²SCAN-D4": -54.0, "LC-ωPBE-D3(BJ)": -49.8, "CCSD(T)": -47.4, "ωB97M-V in C-PCM": -51.4}, "energy_without_thermal_terms_by_ωB97M-V_kJ_per_mol": -34.1}, "other_saddles_or_held_points": {"about": "These are the structures' own B3LYP-D4 energies, with no thermal terms, above the reactants' complex. None is on the paths above.", "list": [{"between": ["the products' complex", "intermediate 2"], "is_a_saddle": true, "energy_kJ_per_mol": 68.1, "changing_bonds_ang": ["N–B 2.20"]}]}, "starts_in_the_search": 8689, "series": ["B–NHB(NH₂)₂, with NH₂ or OH on the centre, in which what changes is the number of OH groups on the centre", "B(OH)₂–NHB(NH₂)₂ with each etchant"], "structures_ang": {"the separate cluster": ["N 1.268 0.641 -1.154", "B 0.396 0.937 -0.065", "N 0.365 2.250 0.501", "N -0.483 -0.084 0.497", "B -0.671 -1.453 0.158", "O 0.046 -2.025 -0.876", "O -1.564 -2.276 0.825", "H 1.319 -0.276 -1.581", "H 1.886 1.332 -1.564", "H -0.236 2.506 1.276", "H 0.952 3.008 0.172", "H -1.058 0.241 1.272", "H -0.172 -2.960 -1.002", "H -2.047 -1.840 1.542"], "the reactants' complex": ["N 0.177 2.706 -2.615", "B 0.274 1.984 -1.388", "N 1.547 1.886 -0.711", "N -0.891 1.300 -0.865", "B -1.033 0.449 0.283", "O -2.210 -0.266 0.401", "O -0.022 0.386 1.213", "F 0.162 -1.738 2.668", "O 1.072 -2.719 0.428", "O 2.344 -0.873 -1.298", "O -2.391 -1.883 2.618", "H -0.671 2.748 -3.169", "H 0.961 3.198 -3.030", "H 1.544 1.671 0.282", "H 2.292 2.529 -0.967", "H -1.722 1.354 -1.448", "H -2.285 -0.830 1.208", "H -0.030 -0.399 1.826", "H 0.289 -3.047 -0.040", "H 0.723 -2.374 1.297", "H 1.860 -1.436 -0.653", "H 2.067 0.053 -1.107", "H -1.392 -1.921 2.703", "H -2.663 -2.777 2.363"], "saddle 1": ["N 1.610 1.250 1.348", "B 0.526 0.288 1.305", "N 0.810 -1.085 1.646", "N -0.755 0.690 0.807", "B -1.901 -0.096 0.369", "O -3.050 0.659 0.049", "O -2.036 -1.389 0.915", "F -1.417 -0.620 -1.460", "O 2.316 0.680 -1.439", "O 0.929 -1.768 -1.202", "O -0.224 1.471 -2.557", "H 2.422 1.064 1.930", "H 1.391 2.243 1.325", "H 1.639 -1.308 2.189", "H 0.037 -1.715 1.836", "H -0.816 1.668 0.533", "H -3.781 0.107 -0.259", "H -2.827 -1.843 0.596", "H 1.931 -0.226 -1.458", "H 2.176 0.954 -0.502", "H 0.026 -1.379 -1.358", "H 1.022 -1.692 -0.226", "H -0.718 0.709 -2.156", "H 0.689 1.337 -2.228"], "intermediate 1": ["N 1.542 0.600 0.466", "B 0.398 -0.189 0.858", "N 0.046 -0.238 2.264", "N -0.430 -0.840 -0.117", "B -0.560 -0.527 -1.604", "O 0.725 -0.418 -2.296", "O -1.325 0.717 -1.827", "F -1.328 -1.630 -2.212", "O -1.501 2.249 2.145", "O 1.034 -3.294 -0.275", "O -0.250 2.756 -0.356", "H 1.925 0.469 -0.466", "H 2.254 0.835 1.151", "H -0.612 -0.944 2.584", "H 0.760 -0.054 2.965", "H -1.293 -1.216 0.275", "H 1.257 -1.211 -2.144", "H -1.387 0.911 -2.774", "H -1.024 1.398 2.289", "H -1.161 2.537 1.269", "H 0.631 -3.776 -1.012", "H 0.514 -2.448 -0.221", "H -0.711 2.105 -0.945", "H 0.496 2.210 -0.017"], "saddle 2": ["N 2.696 0.469 -0.920", "B 1.569 0.045 -0.172", "N 1.552 0.116 1.259", "N 0.340 -0.396 -0.877", "B -0.364 -1.716 -0.405", "O 0.595 -2.811 -0.475", "O -0.932 -1.621 0.924", "F -1.442 -1.940 -1.378", "O 0.061 2.694 1.285", "O -3.053 0.311 0.960", "O -1.354 1.462 -0.674", "H 3.551 0.807 -0.492", "H 2.721 0.460 -1.934", "H 2.416 0.230 1.781", "H 0.850 -0.423 1.761", "H -0.516 0.541 -0.803", "H 0.524 -0.473 -1.881", "H -1.675 -0.986 0.961", "H -0.509 2.384 0.535", "H 0.226 -3.605 -0.065", "H -3.808 -0.046 0.471", "H -2.498 0.797 0.274", "H 0.648 1.919 1.420", "H -1.599 1.781 -1.555"], "intermediate 2": ["N -2.382 -0.205 2.382", "B -1.155 0.180 1.797", "N -0.523 1.419 2.043", "N -0.470 -0.790 0.862", "B -1.069 -0.872 -0.679", "O -0.226 -1.731 -1.452", "O -1.283 0.463 -1.169", "F -2.349 -1.508 -0.513", "O 2.164 -0.592 -1.853", "O 2.414 -0.127 0.664", "O 0.943 1.564 -2.502", "H -2.850 -1.074 2.152", "H -2.910 0.396 3.005", "H -0.933 2.145 2.622", "H 0.362 1.679 1.621", "H -0.514 -1.743 1.238", "H 0.676 -1.346 -1.638", "H -0.505 0.841 -1.632", "H 2.898 -0.950 -2.371", "H 1.494 0.716 -2.328", "H 2.397 -0.301 -0.345", "H 2.516 0.831 0.756", "H 0.767 1.567 -3.454", "H 0.539 -0.561 0.795"], "saddle 3": ["N -0.577 -1.820 1.900", "B -0.535 -1.418 0.548", "N 0.489 -1.769 -0.357", "N -1.670 -0.558 0.030", "B -1.494 1.094 0.246", "O -1.624 1.371 1.667", "O -0.318 1.534 -0.366", "F -2.710 1.590 -0.383", "O 0.341 0.489 -2.453", "O 2.921 0.635 -1.613", "O 1.895 1.250 1.002", "H -1.331 -1.571 2.529", "H 0.159 -2.367 2.335", "H 0.571 -1.311 -1.261", "H 1.333 -2.247 -0.058", "H -2.557 -0.823 0.468", "H -0.756 1.362 2.093", "H 2.728 0.838 -0.673", "H -0.029 1.026 -1.440", "H 0.113 1.075 -3.189", "H -1.796 -0.707 -0.976", "H 2.011 0.577 -2.012", "H 1.822 0.396 1.454", "H 1.015 1.354 0.510"], "intermediate 3": ["N 1.403 0.626 1.702", "B 0.432 -0.398 1.740", "N -0.533 -0.537 2.761", "N 0.428 -1.411 0.616", "B -0.523 -1.044 -0.727", "O -1.917 -1.137 -0.298", "O -0.109 0.149 -1.299", "F -0.276 -2.223 -1.557", "O 2.422 0.673 -1.284", "O -1.304 0.710 -3.543", "O -0.980 2.274 -0.064", "H 2.005 0.761 0.893", "H 1.448 1.369 2.391", "H -0.627 0.124 3.525", "H -1.223 -1.280 2.773", "H 0.116 -2.326 0.955", "H -2.240 -0.260 -0.052", "H 1.377 -1.549 0.258", "H 2.871 -0.058 -1.732", "H 1.427 0.434 -1.318", "H -0.854 0.475 -2.660", "H -2.221 0.909 -3.307", "H -0.643 1.440 -0.539", "H -0.479 2.277 0.765"], "saddle 4": ["N 1.236 -2.040 0.178", "B 0.215 -1.346 -0.562", "N 0.491 -0.732 -1.806", "N -1.122 -1.198 0.040", "B -1.345 0.439 1.210", "O -1.042 1.485 0.413", "O -0.596 0.079 2.363", "F -2.730 0.200 1.481", "O 1.375 2.255 0.078", "O 2.214 0.235 1.744", "O -1.969 1.337 -2.011", "H 0.968 -2.694 0.909", "H 2.084 -2.336 -0.297", "H 1.418 -0.720 -2.218", "H -0.171 -0.110 -2.259", "H -1.394 -1.967 0.651", "H 0.401 1.939 0.203", "H 0.360 0.236 2.237", "H 1.600 2.018 -0.834", "H -2.496 2.134 -2.168", "H 1.978 -0.564 1.219", "H 2.028 0.986 1.127", "H -1.640 1.419 -1.051", "H -1.864 -1.055 -0.645"], "the products' complex": ["N -0.956 1.121 -1.584", "B -0.084 1.769 -0.638", "N -0.595 2.150 0.651", "N 1.328 1.881 -0.914", "B -1.196 -1.553 0.993", "O -1.047 -2.907 1.499", "O -1.051 -1.622 -0.461", "F -2.552 -1.045 1.294", "O 1.435 -2.514 -1.210", "O 2.273 -0.469 0.563", "O -0.247 -0.649 1.660", "H -1.962 1.250 -1.508", "H -0.662 1.014 -2.551", "H -1.594 2.273 0.790", "H -0.048 2.746 1.265", "H 1.878 2.563 -0.397", "H -1.020 -2.905 2.465", "H -1.026 -0.724 -0.855", "H 1.929 -1.867 -0.661", "H 0.499 -2.283 -0.987", "H 1.414 -0.630 1.029", "H 2.061 0.317 0.007", "H 1.652 1.799 -1.875", "H -0.426 0.285 1.425"], "saddle 5": ["N -2.841 0.516 0.813", "B -1.860 1.219 0.071", "N -2.052 2.562 -0.350", "N -0.599 0.525 -0.328", "B 0.223 -0.426 0.634", "O 0.939 0.267 1.678", "O 1.191 -1.156 -0.183", "F -0.730 -1.367 1.199", "O -0.709 -1.200 -2.173", "O 2.500 -3.193 1.064", "O 3.350 0.386 -0.852", "H -3.722 0.930 1.097", "H -2.671 -0.416 1.173", "H -1.369 3.074 -0.897", "H -2.895 3.091 -0.148", "H 0.062 1.211 -0.702", "H 0.336 0.765 2.246", "H 0.730 -1.402 -1.023", "H -0.766 -0.213 -1.249", "H 3.351 1.106 -0.205", "H 3.411 -2.876 1.147", "H 2.021 -2.453 0.611", "H 2.562 -0.162 -0.607", "H -0.463 -0.789 -3.014"]}, "run_times": ["search by a learned potential (OrbMol-v2) plus a model of solvation (24 atoms): 552 s on 32 vCPUs (AMD EPYC).", "convergence of saddles, with the descents to their ends, by B3LYP-D4 in C-PCM water, in PySCF, 6 runs (24 atoms): 278 to 686 s each on 8 vCPUs (AMD EPYC, Intel Xeon).", "relaxation of the lowest candidates by B3LYP-D4 in C-PCM water, in PySCF, 6 runs (24 atoms): 36 to 429 s each on 8 vCPUs (AMD EPYC, Intel Xeon).", "vibrations by B3LYP-D4 in C-PCM water, in PySCF, 10 runs (24 atoms): 361 to 713 s each on 16 vCPUs (AMD EPYC, Intel Xeon).", "def2-TZVPD single points in PySCF, in four functionals in SMD water, and in ωB97M-V also in C-PCM and a vacuum, 16 runs (2 to 24 atoms): 11 to 857 s each on 4 vCPUs (AMD EPYC, Intel Xeon).", "search by a learned potential (OrbMol-v2) plus a model of solvation, 2 runs (10 to 14 atoms): 170 to 186 s each on 16 vCPUs (AMD EPYC, Intel Xeon).", "relaxation of the lowest candidates by B3LYP-D4 in C-PCM water, in PySCF, 5 runs (2 to 14 atoms): 12 to 149 s each on 4 vCPUs (AMD EPYC, Intel Xeon).", "vibrations by B3LYP-D4 in C-PCM water, in PySCF, 5 runs (2 to 14 atoms): 7 to 252 s each on 4 vCPUs (AMD EPYC, Intel Xeon).", "search by a learned potential (OrbMol-v2) plus a model of solvation, 3 runs (2 to 10 atoms): 11 to 273 s each on 4 vCPUs (AMD EPYC)."]}